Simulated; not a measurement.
{"formula": "Sr3Pd4Sb4", "space_group": "Pmmm", "property": "plasma frequency and Fermi velocity", "method": {"name": "r²SCAN+rVV10", "program": "The DFT code and BoltzTraP2 26.3.1", "known_error": "In our tests on 28 metals, its plasma frequencies missed the measured ones by 13% in the median and were mostly too high, most of all in the magnets Fe and FeSn, at 1.7 and 2.6 times the measured."}, "notes": ["BoltzTraP2 interpolated the bands from 880 irreducible k-points. The sums over the Fermi surface are at 300 K, without spin–orbit coupling. The plasma frequency is Drude's, unscreened. All electrons are taken to have one mean free path λ, which isn't calculated. Correlations that make electrons heavier are left out."], "caution": "The crystal's structure or ground state is in some doubt; see the notes after the results.", "values": {"plasma_frequency_eV": 3.21, "rms_fermi_velocity_1e5_m_per_s": 5.88, "resistivity_times_mean_free_path_1e-16_ohm_m2": 29.4, "lowest_plasma_frequency_eV": 2.9, "highest_plasma_frequency_eV": 3.73, "resistivity_times_mean_free_path_along_best_axis_1e-16_ohm_m2": 22.7, "resistivity_times_mean_free_path_along_worst_axis_1e-16_ohm_m2": 36.3}, "structure": {"cell": {"a": 4.462, "b": 4.602, "c": 13.437}, "sites": [["Sr", "1a", 0, 0, 0], ["Sr", "2r", 0, 0.5, 0.3029], ["Pd", "1c", 0, 0, 0.5], ["Pd", "1h", 0.5, 0.5, 0.5], ["Pd", "2s", 0.5, 0, 0.1918], ["Sb", "2s", 0.5, 0, 0.3859], ["Sb", "2t", 0.5, 0.5, 0.107]], "relaxed_in": "r²SCAN+rVV10", "starting_structure": "a calculated one from the Open Quantum Materials Database"}, "ground_state": {"method": "r²SCAN+rVV10", "program": "dft", "energy_above_hull_meV_per_atom": 10, "magnetic_order": "none"}, "notes_on_the_results": {"notes": ["The plasma frequency is 3.73 eV along b, 2.95 along a and 2.90 along c, with a root mean square of 3.21. On their own k-mesh, these sums have 0.29 states per eV and atom at the Fermi level.", "The resistivity times λ is 22.7 × 10⁻¹⁶ Ω m² along b, 32.9 along a and 36.3 along c, with a harmonic mean of 29.4.", "The remaining notes are on the crystal's structure and ground state.", "The crystal lies 10 meV per atom above another structure of this formula, one from Alexandria in space group Immm."]}, "run_times": {"this_property": ["r²SCAN+rVV10 single point with band energies, 7 runs (11 atoms, 168 k-points): from 13 s (bands at 360 k-points) to 30 s (bands at 320 k-points) on 16 vCPUs, summing to 2.5 min.", "BoltzTraP2, band interpolation and Boltzmann transport, 4 runs (11 atoms, 6 bands): from 3 s (60 irreducible k-points) to 8 s (880 irreducible k-points) on 4 vCPUs (AMD EPYC), summing to 21 s.", "Together these used 41 vCPU-minutes."]}}